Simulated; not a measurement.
{"formula": "Pu(HF2)F3", "space_group": "C2/c", "property": "magnetic ground state among collinear orders", "method": {"name": "r²SCAN+rVV10", "program": "dft", "known_error": "On compounds of Ce, Yb and the actinides in our tests, it told rightly whether a magnet has a net moment or is an antiferromagnet in 29 of 41, and gave moments to 30 of 43 that have no magnetic order."}, "notes": ["The moments are spins alone, and a site's is that within a sphere whose radius is about 0.4 of its atom's shortest bond.", "The values with spin–orbit coupling rest on a further run, with no atom moved and the spins started along c. All the others leave it out. A small change in an actinide's spin doesn't show that the coupling matters little.", "A partly filled 5f shell has several states in r²SCAN, and a calculation can end in one that is up to 0.1 eV per atom above the lowest, with another gap and another ranking of the magnetic orders.", "The moments on plutonium are the spins alone, without the orbital moment, which opposes the spin and is usually as large or larger. The real moments on plutonium, and their order, may be quite different, or they may vanish.", "r²SCAN puts the filled 5f levels of plutonium too high and the empty ones too low, so the real gap may be much wider than r²SCAN's, as it was by 1.5 to 2 eV in our tests of three dioxides."], "caution": "Some of these results are doubtful; see the notes after them.", "structure": {"cell": {"a": 7.234, "b": 6.722, "c": 8.554, "beta": 111.32}, "sites": [["Pu", "4c", 0.25, 0.25, 0], ["H", "4e", 0, 0.1626, 0.25], ["F", "4e", 0, 0.7617, 0.25], ["F", "8f", 0.0851, 0.1522, 0.1623], ["F", "8f", 0.1856, 0.4552, 0.5068]], "relaxed_in": "r²SCAN+rVV10", "starting_structure": "a calculated one from the Alexandria database"}, "values": {"magnetic_order": "antiferromagnetic", "kind_of_order_is_decided_in_this_method": true, "net_moment_μB_per_formula_unit": 0.0, "site_moments_μB": {"Pu": [3.41, -3.41]}, "with_spin_orbit": {"sizes_of_spin_moments_μB": {"Pu": 3.25}}, "without_it_on_the_same_k_points": {"sizes_of_spin_moments_μB": {"Pu": 3.41}}, "list_of_orders": [{"order": "spins opposed in all of the Pu–Pu pairs at 4.49 Å and all at 4.94 Å", "energy_meV_per_magnetic_atom": -1.2}, {"order": "the ground state's order (spins opposed in all of the Pu–Pu pairs at 4.49 Å and none at 4.94 Å)", "energy_meV_per_magnetic_atom": -1.1}, {"order": "spins opposed in all of the Pu–Pu pairs at 4.49 Å and half at 4.94 Å", "energy_meV_per_magnetic_atom": -0.9}, {"order": "spins opposed in half of the Pu–Pu pairs at 4.49 Å and none at 4.94 Å", "energy_meV_per_magnetic_atom": -0.7}, {"order": "parallel spins", "energy_meV_per_magnetic_atom": 0}]}, "ground_state": {"method": "r²SCAN+rVV10", "program": "dft", "energy_above_hull_meV_per_atom": 145}, "notes_on_the_results": {"notes": ["By their coarse meshes of k-points, the list's energies can be several meV off.", "Started from a learned potential's guess instead, DFT relaxes the crystal into another form, with space group C2/m and 10.84 Å³ per atom, which is 80 meV per atom lower, and which the energy above the hull doesn't count. That form is antiferromagnetic, with moments of up to 3.57 μB within atomic spheres.", "Spins are opposed in all of the Pu–Pu pairs at 4.49 Å and in none at 4.94 Å. The spins form alternating (001) layers, 4.0 Å apart. The pairs that F bridges at over 140° are Pu–F–Pu at 4.49 Å (176°), all opposed.", "This is the lowest state found from 14 collinear starts. The list's distances and energies, per Pu, are from rougher runs with fewer k-points, on the structure relaxed from parallel spins. With the two compared states relaxed and with the full k-points, this state lies 1.0 meV per Pu below parallel spins. The order that is lowest in the list has no final run to set against this one, so the pattern of the opposed spins is in doubt. The list leaves out further states, from −0.4 up."]}}